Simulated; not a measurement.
{"title": "HCl breaking its H–Cl bond, on bare Cu(110)", "sort": "an etchant's dissociation", "process": "chemical etching, by neutral molecules or atoms in a vacuum, with no ions, light or solvent", "equation": "the surface + HCl(g) → Cl (on 2 Cu) + H (on 3 Cu)", "notation": "A star marks an atom that is bound to the rest of the solid, a dot a dangling bond, and (g) one molecule or atom in the gas.", "surface": "bare Cu(110).", "molecules": ["HCl, hydrogen chloride"], "series": [{"series": "A molecule breaks one of its bonds on a bare surface (the surface: bare Cu(110))", "what_changes": "the etchant", "here": "HCl"}, {"series": "A molecule breaks one of its bonds on a bare surface (the etchant: HCl)", "what_changes": "the surface and its site", "here": "bare Cu(110)"}], "method": {"slab": "The slab was cut from the bulk crystal, with 6 atomic layers. The lowest 2 are held at the bulk's places. For this record DFT relaxed all but the 24 held atoms of the slab's 72 (Cu₇₂), in a periodic cell of 10.07 by 10.68 Å at 90° (1.08 nm²) that is 22.5 Å high.", "dft": "Plane-wave PAW DFT, with a cutoff of 510 eV (around which the plane waves fade out), a 4×4 mesh of k-points shifted from Γ by 0.5 and 0.5 of a step, Gaussian smearing of 0.2 eV and a dipole correction. Each gas is one molecule in a box, at the same cutoff. Structures were converged on r²SCAN+rVV10's own forces, to 0.03 eV/Å unless a doubt says otherwise, by our optimiser, in which a learned potential only chooses the next point. Each energy is then a single point with a search for lower electronic states, magnetic ones included. The values in rev-vdW-DF2 and RPBE are such single points on r²SCAN+rVV10's structures, and not those methods' own minima or saddles. RPBE has no dispersion term, so can put a state that dispersion binds, as it does a large adsorbed molecule, far too high.", "search": "Paths were searched with the potential PET-MAD (PET-MAD-S 1.6, learned from r²SCAN without spin), with D3(BJ) added. From 6 choices of reacting atoms it relaxed 106 poses with the bonds half made, tried to climb from 12 of them to saddles, and drove the bonds from 10 other starts, and found 16 paths, repeats included. 6 of the lowest paths were then tried in DFT. The record gives one that runs downhill from the gas if there is one, and otherwise the lowest, preferring those without side reactions. A lower path, or another reaction altogether, may exist. Any barrier between the gas and the path's start wasn't searched for in DFT. Beside those counts, a second search from 33 new starts, with another learned potential, offered DFT one further path. The lowest product was sought from poses of the whole gas, and then by 400 relaxations in another learned potential, with the fragments set down at random sites or as in like cases' products. DFT relaxed 4 of the forms that those searches gave. The times that are listed leave out those searches' runs on the potentials.", "zero_point_terms": "They are harmonic, from the vibrations of 4 atoms at and around the reacting bonds, with all the others held."}, "known_errors": ["This sort of step hasn't been checked against measurements. Where 17 saddles from the same search were set against experiments, mostly for small molecules on silicon and metals, r²SCAN+rVV10's energy from the gas was off by 0.38 eV on average (70% of their mean size), and too low in 16. In a related check of 14 measured bonds of H, O, Cl and I atoms to metals, r²SCAN+rVV10 overbound by a mean 12% (28% in the four with a halogen), where RPBE erred by 5%.", "In a random 44 steps with a whole barrier, a harder search from another seed moved that by a mean 0.04 eV (3%), and lowered no highest saddle by over 0.05 eV, but in two it found only a barrier 0.3 or 0.5 eV (5 or 48%) higher. Of eight with a partial or stray path, it lowered one by 1.05 eV (75% of those barriers' mean). Of 11 with no barrier, it gave a saddle in one. ", "Energies are electronic ones, extrapolated to no smearing, with no zero-point, thermal or entropy terms and no spin–orbit coupling. They hold for this slab and coverage, and the slab's size wasn't varied for this case."], "reacting_bonds": {"mechanism_searched": "One H–Cl bond parts. The halves were drawn towards open atoms of the surface, but are free to end anywhere, or to part further.", "site_and_mechanism": "with Cl drawn to Cu and H to Cu", "bonds_to_break": ["Cl73–H74"], "pairs_that_the_search_drew_together": ["Cu61–Cl73", "Cu62–H74"]}, "outcome": "No barrier was found along this path. DFT followed it downhill to the reacted state. It starts 0.42 eV below the reactants apart, with the gas's nearest atom 2.4 Å from one of the surface's. That took a rough scan of the bonds' lengths out of a shallow minimum, which rose by no more than 0.02 eV.", "values": [{"quantity": "barrier from the path's start to its end", "definition": "No saddle was found, in r²SCAN+rVV10. The other methods didn't test that.", "eV": {"r²SCAN+rVV10": 0.0}}, {"quantity": "adsorption energy", "definition": "The energy of the path's start less that of the reactants apart. It's negative where the gas binds, before it reacts. Only places near the reacting sites were searched.", "eV": {"r²SCAN+rVV10": -0.42, "rev-vdW-DF2": -0.29, "RPBE": 0.13}, "agreement": "The slab's 2 methods with dispersion agree on the sign, and span 0.13 eV, or 31% of r²SCAN+rVV10's value. RPBE, without dispersion, has the opposite sign to r²SCAN+rVV10.", "zero_point_term_to_add_eV": {"r²SCAN+rVV10": 0.0}}, {"quantity": "reaction energy", "definition": "The energy of the path's end less that of the reactants apart. It's negative where the step releases energy. The product is the minimum in which this path ends, and may not be the lowest.", "eV": {"r²SCAN+rVV10": -1.91, "rev-vdW-DF2": -1.48, "RPBE": -0.97}, "agreement": "The slab's 2 methods with dispersion agree on the sign, and span 0.43 eV, or 23% of r²SCAN+rVV10's value. RPBE, without dispersion, has the same sign as r²SCAN+rVV10.", "zero_point_term_to_add_eV": {"r²SCAN+rVV10": 0.01}}], "notes": ["A separate search over sites and conformers found no product of this equation alone that lies more than 0.05 eV below this path's."], "states": {"about": "All of these are r²SCAN+rVV10's, unless a key names another method. An atom's number is its place in the cell, and a bonded neighbour is any atom within about 1.3 times the sum of the covalent radii, which at a saddle can be a mere contact. Energies count from the surface before the step, with any arriving gas far away. Stiff vibrations are the harmonic ones above 1300 cm⁻¹, of the atoms around the reacting bonds alone. Where a molecule has no bound empty level, its LUMO is a state of its box. A d band's centre is taken from 10 eV below the Fermi level to 5 eV above. The dipole is the whole cell's, and is positive where its positive end is on top.", "in_order": [{"state": "the surface before the step", "is": "a minimum", "bonded_neighbours_Å": {"Cu61": "Cu41 2.45, Cu49 2.46, Cu50 2.46, Cu52 2.46, Cu53 2.46, Cu70 2.52, Cu64 2.52", "Cu62": "Cu42 2.45, Cu53 2.46, Cu51 2.46, Cu50 2.46, Cu54 2.46, Cu65 2.52, Cu71 2.52"}, "bader_charges_e": {"Cu61": 0.0, "Cu62": 0.0}, "work_function_eV": 4.54, "d_band_centres_from_the_fermi_level_eV": {"Cu61": -2.46, "Cu62": -2.46}, "dipole_e_Å": -0.02}, {"state": "the arriving gas", "is": "a molecule of HCl", "lengths_Å": {"Cl73–H74": 1.28}, "stiff_vibrations_per_cm": [2972], "bonded_neighbours_Å": {"Cl73": "H74 1.28", "H74": "Cl73 1.28"}, "bader_charges_e": {"Cl73": -0.29, "H74": 0.29}, "homo_lumo_gap_eV": {"r²SCAN+rVV10": 7.77}}, {"state": "the path's start", "is": "a minimum", "energy_eV": -0.42, "lengths_Å": {"Cl73–H74": 1.33, "Cu61–Cl73": 2.51, "Cu62–H74": 2.41}, "stiff_vibrations_per_cm": [2145], "bonded_neighbours_Å": {"Cu61": "Cu52 2.46, Cu41 2.47, Cu49 2.47, Cu53 2.51, Cu50 2.52, Cu64 2.53, Cu70 2.55, Cl73 2.51", "Cu62": "Cu51 2.45, Cu42 2.45, Cu54 2.46, Cu50 2.47, Cu53 2.47, Cu71 2.50, Cu65 2.52", "Cl73": "H74 1.33, Cu61 2.51", "H74": "Cl73 1.33"}, "bader_charges_e": {"Cu61": 0.12, "Cu62": -0.06, "Cl73": -0.36, "H74": 0.3, "sum over the atoms from the gas": -0.06}, "work_function_eV": 4.46, "dipole_e_Å": 0.02}, {"state": "the path's end", "is": "a minimum", "energy_eV": -1.91, "lengths_Å": {"Cl73–H74": 3.23, "Cu61–Cl73": 2.24, "Cu62–H74": 1.67}, "bonded_neighbours_Å": {"Cu61": "Cl73 2.24, Cu52 2.47, Cu64 2.50, Cu41 2.50, Cu53 2.52, Cu49 2.53, Cu50 2.54, Cu70 2.59", "Cu62": "H74 1.67, Cu54 2.44, Cu50 2.47, Cu42 2.48, Cu51 2.48, Cu53 2.50, Cu65 2.51, Cu71 2.53", "Cl73": "Cu70 2.24, Cu61 2.24", "H74": "Cu62 1.67, Cu71 1.67, Cu50 1.87"}, "bader_charges_e": {"Cu61": 0.22, "Cu62": 0.12, "Cl73": -0.57, "H74": -0.29, "sum over the atoms from the gas": -0.87}, "work_function_eV": 4.87, "dipole_e_Å": -0.24, "other_bonds_since_the_reactants": "Cu50–H74, Cu70–Cl73 and Cu71–H74 formed"}]}, "structures": {"about": "Positions in Å of the reacting groups and the atoms that hold them, with the vacuum along +z. The minima and saddles are r²SCAN+rVV10's. The slab is periodic in its plane, so two bonded atoms may be printed a cell apart.", "the path's start": "Cu41 7.55 0.00 9.80; Cu42 7.55 3.56 9.76; Cu49 6.29 -1.79 11.07; Cu50 6.29 1.78 11.07; Cu51 6.29 5.35 11.08; Cu52 8.81 -1.78 11.08; Cu53 8.81 1.78 11.08; Cu54 8.81 5.35 11.08; Cu61 7.55 -0.03 12.27; Cu62 7.54 3.58 12.21; Cu64 10.08 0.00 12.20; Cu65 10.06 3.56 12.22; Cu70 5.01 -0.02 12.20; Cu71 5.05 3.56 12.23; Cl73 7.05 0.87 14.55; H74 6.77 1.93 13.79", "the path's end": "Cu41 7.55 0.01 9.82; Cu42 7.56 3.56 9.76; Cu49 6.29 -1.80 11.03; Cu50 6.29 1.77 11.15; Cu51 6.29 5.36 11.04; Cu52 8.82 -1.79 11.06; Cu53 8.81 1.76 11.08; Cu54 8.81 5.33 11.07; Cu61 7.59 -0.06 12.32; Cu62 7.56 3.59 12.24; Cu64 10.08 -0.02 12.20; Cu65 10.07 3.56 12.20; Cu70 5.00 -0.06 12.32; Cu71 5.03 3.59 12.24; Cl73 6.29 -0.27 14.14; H74 6.29 2.66 12.80"}, "run_times": ["search for the step's paths with the learned potential PET-MAD and D3(BJ) (74 atoms): 1,093 s on 16 vCPUs (AMD EPYC).", "starts for a second search with the learned potential PET-MAD and D3(BJ) (74 atoms): 200 s on 8 vCPUs (Intel Xeon).", "searches for saddles and their ends with a learned potential, and not DFT (74 atoms): 46 s on one shared H100.", "single points on a second search's paths with the learned potential PET-MAD and D3(BJ) (74 atoms): 28 s on 4 vCPUs (AMD EPYC).", "r²SCAN+rVV10 relaxation, with the learned potential PET-MAD choosing the steps, 6 runs (72 to 74 atoms): 168 to 312 s each on 16 vCPUs (AMD EPYC, AMD EPYC 9755, Intel Xeon 6975P-C).", "r²SCAN+rVV10 single point, with a search for lower electronic states, 8 runs (72 to 74 atoms): 583 to 1,691 s each on 16 vCPUs (AMD EPYC, AMD EPYC 9755, AMD EPYC 9R45, Intel Xeon).", "r²SCAN+rVV10 relaxation of a molecule in the DFT code, with the learned potential PET-MAD choosing the steps (2 atoms): 11 s on 8 vCPUs (AMD EPYC).", "r²SCAN+rVV10 single point of a molecule in the DFT code, with a search for lower electronic states (2 atoms): 14 s on 8 vCPUs (AMD EPYC).", "r²SCAN+rVV10 search for saddles and their ends in the DFT code, with the learned potential PET-MAD choosing the steps (74 atoms): 6,443 s on 16 vCPUs (Intel Xeon).", "rev-vdW-DF2 single point of a molecule in the DFT code, with a search for lower electronic states (2 atoms): 8 s on 8 vCPUs (AMD EPYC).", "RPBE single point of a molecule in the DFT code, with a search for lower electronic states (2 atoms): 5 s on 8 vCPUs (AMD EPYC).", "rev-vdW-DF2 single point, with a search for lower electronic states (72 atoms): 364 s on 16 vCPUs (AMD EPYC).", "RPBE single point, with a search for lower electronic states (72 atoms): 451 s on 16 vCPUs (Intel Xeon).", "rev-vdW-DF2 single points on 2 structures in the DFT code, with a search for lower electronic states (74 atoms): 811 s on 16 vCPUs (Intel Xeon).", "RPBE single points on 2 structures in the DFT code, with a search for lower electronic states (74 atoms): 1,173 s on 16 vCPUs (Intel Xeon).", "r²SCAN+rVV10 force constants by finite differences in the DFT code, 3 runs (72 to 74 atoms): 411 to 1,037 s each on 16 vCPUs (AMD EPYC).", "r²SCAN+rVV10 force constants by finite differences in the DFT code (2 atoms): 21 s on 8 vCPUs (AMD EPYC)."]}